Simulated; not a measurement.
{"formula": "Mg2B", "space_group": "P-3m1", "property": "surface energy and work function", "of": {"face": "(0 0 0 1)", "termination": "Mg, with Mg at 2.61 Å and 2 B at 4.26 Å beneath it as cut"}, "method": {"name": "r²SCAN on a slab", "program": "dft", "known_error": "In our r²SCAN tests, work functions were 0.2 eV too low on average and up to 0.7 (37 faces of 16 crystals), and five elements' mean surface energies within 21% of measurement; compounds' are untested."}, "notes": ["The surface stress is rough: in our test on one face of a metal, it went from 0.8 to 1.9 N/m with the mesh and the thickness.", "The cut breaks 35.1 Mg–Mg (3.16 Å) bonds per nm², for the two new faces together.", "The slab is bare and stoichiometric. A learned potential (PET-OMat) chose its cut and starting positions, from which r²SCAN relaxed it. A reconstruction may have been missed, and no other thickness was tried."], "values": {"surface_energy_J_per_m2": 0.67, "work_function_eV": 4.0, "tensile_surface_stress_averaged_over_directions_N_per_m": 1.4, "outer_atoms_move_out_from_slab_middle_A": {"Mg": 0.07}}, "structure": {"cell": {"a": 3.142, "c": 11.108}, "sites": [["Mg", "2c", 0, 0, 0.1482], ["Mg", "2d", "1/3", "2/3", 0.3836], ["B", "2d", "1/3", "2/3", 0.0014]], "relaxed_in": "r²SCAN", "starting_structure": "a calculated one from the Alexandria database", "slab": {"atoms": 6, "thickness_A": 11.1, "surface_cell": {"a": 3.14, "b": 3.14, "gamma": 120.0}}}, "ground_state": {"method": "r²SCAN", "program": "dft", "energy_above_hull_meV_per_atom": 22, "magnetic_order": "none"}, "notes_on_the_results": {"notes": ["Another cut of this face gives 0.74 J/m², as the mean of its two sides."]}, "run_times": {"this_property": ["The learned potential PET-OMat, first guess at the structure, which DFT may not use (6 atoms): 13 s on 4 vCPUs (AMD EPYC).", "The learned potential PET-OMat, screening and relaxations of candidate slabs, 3 runs (at most 112 atoms): from 47 s (1 face) to 2.3 min (13 faces) on 16 vCPUs (AMD EPYC), summing to 4.0 min.", "r²SCAN relaxation in a fixed cell, 2 runs (6 atoms, 144 k-points, cell with vacuum): 8 s (3 steps) and 10 s (4 steps) on 4 vCPUs (Intel Xeon).", "r²SCAN relaxation in a fixed cell, 3 runs (30 atoms, 48 k-points, cell with vacuum): from 34 s (6 steps) to 69 s (5 steps) on 16 vCPUs, summing to 2.7 min.", "r²SCAN single point, 5 runs (6 atoms): from 5 s (324 k-points, cell with vacuum) to 58 s (2,250 k-points) on 4 vCPUs, summing to 2.2 min.", "r²SCAN single point, 3 runs (30 atoms, 90 k-points, cell with vacuum): 13 to 40 s each on 16 vCPUs, summing to 87 s.", "Together these used 2.3 vCPU-hours.", "These runs were for 5 cuts of its faces together."]}}